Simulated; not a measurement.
{"formula": "Na2TlLaBr6", "space_group": "R3", "property": "Bader charges", "method": {"name": "r²SCAN+rVV10, with Bader's analysis of the density", "program": "our DFT code", "known_error": "In our tests on over 100 crystals, our DFT code's and VASP's mean charges of an element differed by 0.01 e in the median, and by about 0.3 e at most, in perchlorates, where our DFT code's match a calculation with all the electrons."}, "notes": ["A Bader charge is not an oxidation state: in a salt it's usually smaller, and in an alloy it also counts how the atoms share the space.", "Our own script averages the atoms' charges, and gives any maximum of the density on a bond between two like atoms of a non-metal or metalloid to those atoms.", "The values leave out spin–orbit coupling.", "The remaining notes are on the crystal's structure and ground state.", "Without spin–orbit coupling, the gap in r²SCAN+rVV10 of a halide of Tl or Pb is typically about 10% too narrow.", "With spin–orbit coupling a gap in r²SCAN+rVV10 is usually too narrow, so it needn't be nearer the real one than the gap without."], "values": {"mean_charges_e": {"Na": 0.88, "Tl": 0.71, "La": 2.02, "Br": -0.75}, "mean_basin_volumes_Å3": {"Na": 9.6, "Tl": 33.4, "La": 22.3, "Br": 42.6}}, "structure": {"cell": {"a": 7.569, "c": 20.279}, "sites": [["Na", "3a", 0, 0, 0], ["Na", "3a", 0, 0, 0.4873], ["Tl", "3a", 0, 0, 0.2029], ["La", "3a", 0, 0, 0.6834], ["Br", "9b", 0.0119, 0.3494, 0.7518], ["Br", "9b", 0.0138, 0.6046, 0.2537]], "relaxed_in": "r²SCAN+rVV10", "starting_structure": "a calculated one from the Alexandria database"}, "ground_state": {"method": "r²SCAN+rVV10", "program": "our DFT code", "energy_above_hull_meV_per_atom": 65, "magnetic_order": "none"}, "run_times": {"this_property": ["Our DFT code, r²SCAN+rVV10 single point with Bader charges (10 atoms, 5×5×5 k-mesh): 40 s on 4 vCPUs (AMD EPYC)."]}}